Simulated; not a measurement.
{"formula": "Au6ZnSb", "space_group": "C2/m", "property": "Bader charges", "method": {"name": "r²SCAN, with Bader's analysis of the density", "program": "our DFT code", "known_error": "In our tests on over 100 crystals, our DFT code's and VASP's mean charges of an element differed by 0.01 e in the median, and by about 0.3 e at most, in perchlorates, where our DFT code's match a calculation with all the electrons."}, "notes": ["Sites are numbered by element in the order of the structure's list, and are given only where an element's atoms differ by 0.05 e or more.", "A Bader charge is not an oxidation state: in a salt it's usually smaller, and in an alloy it also counts how the atoms share the space.", "Our own script averages the atoms' charges, and gives any maximum of the density on a bond between two like atoms of a non-metal or metalloid to those atoms.", "Electrons between the atoms, as in an electride, count as an atom's unless the density has a maximum there.", "The values leave out spin–orbit coupling."], "caution": "The crystal's structure or ground state is in some doubt; see the notes after the results.", "structure": {"cell": {"a": 7.344, "b": 7.166, "c": 6.635, "beta": 121.89}, "sites": [["Au", "4i", 0.2808, 0, 0.4672], ["Au", "8j", 0.1016, 0.2166, 0.7504], ["Zn", "2a", 0, 0, 0], ["Sb", "2b", 0, 0.5, 0]], "relaxed_in": "r²SCAN", "starting_structure": "a calculated one from the Alexandria database"}, "values": {"mean_charges_e": {"Au": -0.22, "Zn": 0.68, "Sb": 0.67}, "charges_of_unlike_sites_e": {"Au1": -0.15, "Au2": -0.26}, "mean_basin_volumes_Å3": {"Au": 19.5, "Zn": 11.9, "Sb": 19.3}}, "ground_state": {"method": "r²SCAN", "program": "our DFT code", "energy_above_hull_meV_per_atom": 79, "magnetic_order": "none"}, "notes_on_the_results": {"notes": ["The remaining notes are on the crystal's structure and ground state.", "The crystal's relaxation moved far from the starting structure."]}, "run_times": {"this_property": ["Our DFT code, r²SCAN single point with Bader charges (8 atoms, 600 k-points): 14 s on 16 vCPUs (AMD EPYC)."]}}